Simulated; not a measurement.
{"formula": "NbMoSi4", "space_group": "P2", "property": "orbital make-up of the electronic states", "method": {"name": "r²SCAN, with Löwdin's projections of the states", "program": "our DFT code", "known_error": "In our tests on 61 crystals, our DFT code and VASP agreed within 0.05 eV on a centre and 1 point on a share nine times in ten, but another choice of orbitals often changes a share by 10 to 60% of itself, and typically moves a centre by 0.1 eV, or by 0.3 for an early metal's d and 0.7 for a metal's p."}, "notes": ["Our DFT code projects the states on free atoms' orbitals, made orthogonal by Löwdin's method, and our own script averages over energy, so counts and shares are approximate.", "A shell's centre is the mean energy of the middle 80% of its filled states, over all its element's atoms, and its marks are the means around their 10% and 90% points. Its count includes its share of the bonds, so a formally empty shell has one too.", "Energies are from the Fermi level, and states are counted down to −17 eV. A shell may have gaps between its marks, so its centre is a mean and needn't be a level. Weight in a distant band can pull a mark far out, and the centre too.", "Densities of states are of both spins, and are converged to about 5%, except beside narrow peaks and in dips. Those at the Fermi level are averaged over about 0.1 eV, so beside a steep edge they take in its tail.", "The rest of the states lies in shells that aren't named, such as most elements' outer s, or in no orbital, as between the atoms. Most metals' empty p shells aren't projected on, so their neighbours' counts and shares take in part of that weight."], "values": {"filled_shells": {"Nb 4d": {"electrons_per_atom": 4.7, "centre_eV": -3.02, "lower_mark_eV": -7.7, "upper_mark_eV": -0.7}, "Mo 4d": {"electrons_per_atom": 5.6, "centre_eV": -3.11, "lower_mark_eV": -7.2, "upper_mark_eV": -0.8}, "Si 3p": {"electrons_per_atom": 2.6, "centre_eV": -4.66, "lower_mark_eV": -9.8, "upper_mark_eV": -1.9}}, "states_at_the_fermi_level_per_eV_per_atom": 0.28, "mean_states_per_eV_per_atom_in_ranges_from_the_fermi_level": {"−1.5 to 0 eV": 0.3, "−0.3 to 0 eV": 0.33, "0 to 0.3 eV": 0.22, "0 to 1.5 eV": 0.23}, "shares_at_the_fermi_level_percent": {"Mo 4d": 40, "Nb 4d": 38, "Si 3p": 14, "the rest": 8}, "states_at_the_fermi_level_per_eV_per_atom_of_its_element": {"Nb 4d": 0.64, "Mo 4d": 0.66, "Si 3p": 0.058}}, "structure": {"cell": {"a": 4.688, "b": 13.068, "c": 4.705, "beta": 119.7}, "sites": [["Nb", "1a", 0, 0, 0], ["Nb", "1a", 0, 0.4988, 0], ["Nb", "1c", 0.5, 0.6659, 0], ["Mo", "1b", 0, 0.3319, 0.5], ["Mo", "1b", 0, 0.8329, 0.5], ["Mo", "1c", 0.5, 0.167, 0], ["Si", "2e", 0.1772, 0.1669, 0.3412], ["Si", "2e", 0.1801, 0.6671, 0.3424], ["Si", "2e", 0.3363, 0.4982, 0.6558], ["Si", "2e", 0.338, 0.8328, 0.1794], ["Si", "2e", 0.3397, 0.9995, 0.6636], ["Si", "2e", 0.3424, 0.3319, 0.1763]], "relaxed_in": "r²SCAN", "starting_structure": "a calculated one from the Materials Project"}, "ground_state": {"method": "r²SCAN", "program": "our DFT code", "energy_above_hull_meV_per_atom": 29, "magnetic_order": "none"}, "notes_on_the_results": {"notes": ["Within 1.5 eV of the Fermi level the density of states, per eV and atom and averaged over about 0.1 eV, is highest (0.54) at the upper end of that range. Within 1.5 eV of the Fermi level it is lowest (0.047) at +0.85 eV."]}, "run_times": {"this_property": ["Our DFT code, r²SCAN single point with density of states (18 atoms, 243 k-points, 1,280-point k-mesh for the density of states): 2.7 min on 16 vCPUs (Intel Xeon)."]}}